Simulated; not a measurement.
{"molecule": "Ir(hfac)(C2H4)", "what": "How (ethylene)(hexafluoroacetylacetonato)iridium ionises, takes up an electron and breaks into ions, in the gas", "formula": "C7H5F6IrO2", "ligands": {"hfac": "hexafluoroacetylacetonato", "C2H4": "ethylene"}, "about": "Each species is calculated as one molecule in vacuum, in its lowest form found. Molecules are chosen to fill series, and some have never been made.", "series": ["The ions of Ir(C2H4)X, in the gas", "The ions of Ir(hfac)L (L neutral), in the gas", "The ions of Ir(hfac)(C2H4)ₙ, in the gas", "Ions by the loss of X from Ir(C2H4)X, in the gas", "Ions by the loss of hfac from Ir(hfac)L (L neutral), in the gas", "Ions by the loss of hfac from Ir(hfac)(C2H4)ₙ, in the gas", "Ions by the loss of C2H4 from Ir(C2H4)X, in the gas", "Ions by the loss of L from Ir(hfac)L (L neutral), in the gas"], "method": {"program": "PySCF 2.15.1, with density fitting. Our own code converges most of its orbitals, by direct minimisation, moves the atoms, and does some of its sums in a faster order.", "structures": "Relaxed in ωB97X-D3(BJ) and def2-TZVP (def2-SVP on C and H past 12 atoms), with core potentials beyond Kr, and with diffuse s and p functions for an anion. Differences of its forces gave the harmonic vibrations. Hirshfeld's charges and spins rest on spherical, spin-restricted Hartree–Fock atoms in their ground configurations, with fractional fillings.", "search": "A neutral's shapes, conformers and spins were searched with the learned potential OrbMol-v2, and then with DFT. Each ion was relaxed in its likely spins, first in def2-SVP, from the neutral's structure, from forms that the potential proposed and, with up to 8 atoms, from stretched and bent ones. It's the lowest form that any start reached, even if its bonds changed. Other isomers weren't searched for, and may lie lower.", "energies": "Differences of single points on those structures, with all electrons and scalar relativity (X2C), in x2c-TZVPPall with diffuse s, p and d functions (on H, x2c-TZVPall with a diffuse s). Each electronic state is the lowest found in ωB97X-D3(BJ), and the other methods start from it. Open shells are unrestricted, and so is a singlet where that was found to lower it. The main method is ωB97M-V, whose VV10 term is added after convergence, and B2GP-PLYP is a double hybrid. Each species has the spin that is lowest in ωB97M-V, unless all three other functionals put another lower. PBE0, and r²SCAN more so, tend to spread a hole or an extra electron too widely, which makes such ions too stable. An anion counts only if it holds its electron, in ωB97M-V and at its own structure, since the energy of one that doesn't depends on the basis.", "shared_terms": "Every method's value includes the same spin–orbit shift, from two-component X2C with Boettger's screening, in a split-valence basis, with 30% exact and 70% non-collinear Slater exchange, whose spin part is scaled where a transition metal's spin would otherwise change. In tests that scaling itself lowered a state by up to 0.14 eV (2% of an ionisation energy), and which states had it isn't recorded. The shift can also miss much of a degenerate level's lowering, which matters most in small radicals of heavy metals. Adiabatic values and thresholds are for 0 K, with the same unscaled zero-point energies. Vertical ones have none. An affinity is positive where the anion lies below the neutral.", "neutrals_whose_search_was_refined_in_PBE0-D3(BJ)_in_dft": ["Ir(hfac)(C2H4)", "hfac", "Ir(hfac)", "C2H4"]}, "checks_against_measurements": ["On 24 measured vertical ionisation energies of transition metals' compounds (d⁰ and d¹⁰ halides and oxides, metallocenes and two carbonyls), ωB97M-V is off by a mean of 0.22 eV (2.3%), which passes the limit of 5% that was set beforehand, as do its trends. It had no case like this one, so this counts as unchecked.", "On 23 measured adiabatic ionisation energies of transition metals' compounds (small oxides, carbonyls, Cp compounds and three monofluorides), ωB97M-V is off by a mean of 0.22 eV (2.9%), which passes the limit of 5% that was set beforehand, as do its trends. It had no case like this one, so this counts as unchecked.", "On 36 measured adiabatic electron affinities of transition metals' compounds (mostly oxides and carbonyls, with only two halides), ωB97M-V is off by a mean of 0.20 eV (9.8%), which passes the limit of 12% that was set beforehand, as do its trends. It had no case like this one, so this counts as unchecked.", "On 14 measured vertical detachment energies (two thirds of them of metal halides' closed-shell anions), ωB97M-V is off by a mean of 0.13 eV (2.7%), but that is too few to judge. It gave no value for 1 more. Its mean signed error is -2.0%, and its largest is 0.22 eV. Its differences between related molecules are 17% off, and 5 of the 5 that are clearly not zero have the right sign. The other methods' mean errors are PBE0-D3(BJ) 11.1% on 14, r²SCAN-D4 15.0% on 14, B2GP-PLYP-D3(BJ) 5.4% on 14, CCSD(T) 1.2% on 14.", "On 16 measured thresholds of dissociative ionisation (of halomethanes, three hydrides and three carbonyls), ωB97M-V is off by a mean of 0.25 eV (2.1%), which passes the limit of 3% that was set beforehand, as do its trends. It had no case like this one, so this counts as unchecked.", "Vertical affinities and the other thresholds have no check of their own."], "check_of_the_search": "120 of these molecules, of up to 25 atoms, were drawn at random and calculated again from other starts, with twice the search. Of 63 main-group ones, 59 kept their ionisation energies and adiabatic affinity within 0.05 eV (about 0.5% of an ionisation energy), and in 1 a value changed by over 0.2 eV or only one search found the ion. Of 57 with a transition metal, 54 kept their ionisation energies and adiabatic affinity within 0.05 eV (about 0.5% of an ionisation energy), and in none a value changed by over 0.2 eV or only one search found the ion.", "check_in_a_second_code": "Psi4 1.11 repeated ωB97M-V's single points for 56 small molecules drawn at random, from its own first guess and with no search for the electronic state. Of 99 adiabatic ionisation energies and affinities, 88 agree within 0.02 eV (about 0.2% of an ionisation energy, or 1% of an affinity), and 9 differ by over 0.1 eV. In 8 of those Psi4's total energies are the higher, as they would be if it stopped in a higher state. The median difference is 0.3 meV. ", "doubts": ["Some of these results are doubtful; see the notes after them."], "ionisation": {"vertical_ionisation_energy": {"eV": {"ωB97M-V": 7.77, "PBE0-D3(BJ)": 7.77, "r²SCAN-D4": 7.77, "B2GP-PLYP-D3(BJ)": 7.99}, "agreement": "They agree on its sign, and span 0.22 eV (3% of ωB97M-V's).", "of_which_eV": {"spin–orbit": -0.17}}, "adiabatic_ionisation_energy": {"eV": {"ωB97M-V": 7.66, "PBE0-D3(BJ)": 7.68, "r²SCAN-D4": 7.7, "B2GP-PLYP-D3(BJ)": 7.89}, "agreement": "They agree on its sign, and span 0.23 eV (3% of ωB97M-V's).", "of_which_eV": {"zero-point": 0.02, "spin–orbit": -0.18}}, "the_ion's_relaxation_from_the_neutral's_structure_in_ωB97M-V_eV": -0.12, "the_orbital_that_is_emptied_in_ωB97M-V": {"percent_on": {"Ir 5d": 82, "Ir 6s": 12}, "rms_radius_Å": 1.3, "without_that_electron_it_is_a": "doublet"}}, "attachment": {"vertical_electron_affinity": {"eV": {"ωB97M-V": 1.36, "PBE0-D3(BJ)": 1.48, "r²SCAN-D4": 1.71, "B2GP-PLYP-D3(BJ)": 1.26}, "agreement": "They agree on its sign, and span 0.45 eV (33% of ωB97M-V's).", "of_which_eV": {"spin–orbit": 0.01}}, "adiabatic_electron_affinity": {"eV": {"ωB97M-V": 1.93, "PBE0-D3(BJ)": 2.04, "r²SCAN-D4": 2.19, "B2GP-PLYP-D3(BJ)": 2.12}, "agreement": "They agree on its sign, and span 0.26 eV (13% of ωB97M-V's).", "of_which_eV": {"zero-point": 0.09, "spin–orbit": -0.04}}, "anion's_vertical_detachment_energy": {"eV": {"ωB97M-V": 2.23, "PBE0-D3(BJ)": 2.38, "r²SCAN-D4": 2.5, "B2GP-PLYP-D3(BJ)": 2.6}, "agreement": "They agree on its sign, and span 0.37 eV (17% of ωB97M-V's).", "of_which_eV": {"spin–orbit": -0.2}}, "the_ion's_relaxation_from_the_neutral's_structure_in_ωB97M-V_eV": -0.53, "the_extra_electron's_orbital_in_the_relaxed_anion_in_ωB97M-V": {"percent_on": {"Ir 5d": 77, "Ir 6s": 14, "C 2p": 6}, "rms_radius_Å": 1.4, "without_that_electron_it_is_a": "triplet"}}, "breaking": {"a_threshold_is": "The least energy that an electron has to bring, for two parts at rest in their lowest forms. An ion can appear later than that, since no barrier or rate of breaking is calculated, and attachment happens only at the molecule's resonances, which aren't calculated either. A negative threshold means that the step gives out energy. To break a bond into neutrals or an ion pair, an electron usually has to excite the molecule first, which can take several eV more than the energy given. Only the breaks that are listed were calculated, and another, such as one within a ligand or the loss of H2 or HX, may need less.", "breaks": [{"parts": [{"species": "Ir(C2H4)", "name": "(ethylene)iridium", "spins": {"Ir(C2H4)": "doublet", "Ir(C2H4)⁺": "triplet", "Ir(C2H4)⁻": "singlet"}, "in_ωB97M-V_eV": {"adiabatic ionisation energy": 7.45, "adiabatic electron affinity": 0.48}}, {"species": "hfac", "name": "the neutral radical of the hexafluoroacetylacetonato ligand", "spins": {"hfac": "doublet", "hfac⁺": "singlet", "hfac⁻": "singlet"}, "in_ωB97M-V_eV": {"adiabatic ionisation energy, to hfac⁺ (rearranged)": 9.98, "adiabatic electron affinity": 4.0}, "notes": ["hfac⁺ has 1 new C–O contact at a bonding distance (1.57 Å).", "In the search's def2-SVP, the lowest form with the neutral's bonds is a triplet 0.9 eV higher, which may not be a minimum.", "In ωB97M-V the form found of hfac⁺ lies 0.07 eV above CF3C(O)CHCO and CF3⁺, so it's at best metastable, and a loose complex of those would be lower."]}], "thresholds": [{"bond dissociation energy at 0 K": "Ir(hfac)(C2H4) → Ir(C2H4) + hfac", "eV": {"ωB97M-V": 3.91, "PBE0-D3(BJ)": 3.98, "r²SCAN-D4": 4.12, "B2GP-PLYP-D3(BJ)": 4.12}, "agreement": "They agree on its sign, and span 0.21 eV (5% of ωB97M-V's).", "of_which_eV": {"zero-point": -0.14, "spin–orbit": -0.11}}, {"dissociative ionisation": "e⁻ + Ir(hfac)(C2H4) → Ir(C2H4)⁺ + hfac + 2 e⁻", "eV": {"ωB97M-V": 11.36, "PBE0-D3(BJ)": 11.46, "r²SCAN-D4": 11.68, "B2GP-PLYP-D3(BJ)": 11.77}, "agreement": "They agree on its sign, and span 0.41 eV (4% of ωB97M-V's).", "of_which_eV": {"zero-point": -0.13, "spin–orbit": -0.17}, "dissociation_energy_of_Ir(hfac)(C2H4)⁺_into_these_in_ωB97M-V_eV": 3.7}, {"dissociative ionisation": "e⁻ + Ir(hfac)(C2H4) → Ir(C2H4) + hfac⁺ (rearranged) + 2 e⁻", "eV": {"ωB97M-V": 13.9, "PBE0-D3(BJ)": 14.02, "r²SCAN-D4": 14.19, "B2GP-PLYP-D3(BJ)": 14.09}, "agreement": "They agree on its sign, and span 0.29 eV (2% of ωB97M-V's).", "of_which_eV": {"zero-point": -0.11, "spin–orbit": -0.11}, "dissociation_energy_of_Ir(hfac)(C2H4)⁺_into_these_in_ωB97M-V_eV": 6.24}, {"dissociative attachment": "e⁻ + Ir(hfac)(C2H4) → Ir(C2H4)⁻ + hfac", "eV": {"ωB97M-V": 3.43, "PBE0-D3(BJ)": 3.33, "r²SCAN-D4": 3.36, "B2GP-PLYP-D3(BJ)": 3.67}, "agreement": "They agree on its sign, and span 0.34 eV (10% of ωB97M-V's).", "of_which_eV": {"zero-point": -0.19, "spin–orbit": 0.06}, "dissociation_energy_of_Ir(hfac)(C2H4)⁻_into_these_in_ωB97M-V_eV": 5.36}, {"dissociative attachment": "e⁻ + Ir(hfac)(C2H4) → Ir(C2H4) + hfac⁻", "eV": {"ωB97M-V": -0.09, "PBE0-D3(BJ)": -0.01, "r²SCAN-D4": 0.11, "B2GP-PLYP-D3(BJ)": -0.05}, "agreement": "They disagree on its sign, and span 0.20 eV (222% of ωB97M-V's).", "of_which_eV": {"zero-point": -0.13, "spin–orbit": -0.11}, "dissociation_energy_of_Ir(hfac)(C2H4)⁻_into_these_in_ωB97M-V_eV": 1.84}, {"ion pair": "e⁻ + Ir(hfac)(C2H4) → Ir(C2H4)⁺ + hfac⁻ + e⁻", "eV": {"ωB97M-V": 7.36, "PBE0-D3(BJ)": 7.47, "r²SCAN-D4": 7.67, "B2GP-PLYP-D3(BJ)": 7.6}, "agreement": "They agree on its sign, and span 0.31 eV (4% of ωB97M-V's).", "of_which_eV": {"zero-point": -0.12, "spin–orbit": -0.17}}]}, {"parts": [{"species": "Ir(hfac)", "name": "(hexafluoroacetylacetonato)iridium", "spins": {"Ir(hfac)": "singlet", "Ir(hfac)⁺": "doublet", "Ir(hfac)⁻": "doublet"}, "in_ωB97M-V_eV": {"adiabatic ionisation energy": 7.8, "adiabatic electron affinity": 1.75}}, {"species": "C2H4", "name": "ethylene", "spins": {"C2H4": "singlet", "C2H4⁺": "doublet"}, "in_ωB97M-V_eV": {"adiabatic ionisation energy": 10.23}, "notes": ["No form of C2H4⁻ was found that holds its electron and lies less than 1 eV above C2H4, in ωB97X-D3(BJ) and without zero-point energy."]}], "thresholds": [{"bond dissociation energy at 0 K": "Ir(hfac)(C2H4) → Ir(hfac) + C2H4", "eV": {"ωB97M-V": 2.46, "PBE0-D3(BJ)": 2.58, "r²SCAN-D4": 2.59, "B2GP-PLYP-D3(BJ)": 2.55}, "agreement": "They agree on its sign, and span 0.13 eV (5% of ωB97M-V's).", "of_which_eV": {"zero-point": -0.09, "spin–orbit": -0.06}}, {"dissociative ionisation": "e⁻ + Ir(hfac)(C2H4) → Ir(hfac)⁺ + C2H4 + 2 e⁻", "eV": {"ωB97M-V": 10.27, "PBE0-D3(BJ)": 10.46, "r²SCAN-D4": 10.56, "B2GP-PLYP-D3(BJ)": 10.63}, "agreement": "They agree on its sign, and span 0.36 eV (4% of ωB97M-V's).", "of_which_eV": {"zero-point": -0.08, "spin–orbit": -0.23}, "dissociation_energy_of_Ir(hfac)(C2H4)⁺_into_these_in_ωB97M-V_eV": 2.61}, {"dissociative ionisation": "e⁻ + Ir(hfac)(C2H4) → Ir(hfac) + C2H4⁺ + 2 e⁻", "eV": {"ωB97M-V": 12.7, "PBE0-D3(BJ)": 12.79, "r²SCAN-D4": 12.76, "B2GP-PLYP-D3(BJ)": 12.83}, "agreement": "They agree on its sign, and span 0.13 eV (1% of ωB97M-V's).", "of_which_eV": {"zero-point": -0.15, "spin–orbit": -0.06}, "dissociation_energy_of_Ir(hfac)(C2H4)⁺_into_these_in_ωB97M-V_eV": 5.04}, {"dissociative attachment": "e⁻ + Ir(hfac)(C2H4) → Ir(hfac)⁻ + C2H4", "eV": {"ωB97M-V": 0.71, "PBE0-D3(BJ)": 0.79, "r²SCAN-D4": 0.72, "B2GP-PLYP-D3(BJ)": 1.08}, "agreement": "They agree on its sign, and span 0.37 eV (52% of ωB97M-V's).", "of_which_eV": {"zero-point": -0.18, "spin–orbit": -0.08}, "dissociation_energy_of_Ir(hfac)(C2H4)⁻_into_these_in_ωB97M-V_eV": 2.64}, {"ion pair": "e⁻ + Ir(hfac)(C2H4) → Ir(hfac)⁻ + C2H4⁺ + e⁻", "eV": {"ωB97M-V": 10.95, "PBE0-D3(BJ)": 11.0, "r²SCAN-D4": 10.89, "B2GP-PLYP-D3(BJ)": 11.36}, "agreement": "They agree on its sign, and span 0.47 eV (4% of ωB97M-V's).", "of_which_eV": {"zero-point": -0.24, "spin–orbit": -0.08}}]}], "notes": ["In ωB97M-V the lowest dissociative ionisation here is e⁻ + Ir(hfac)(C2H4) → Ir(hfac)⁺ + C2H4 + 2 e⁻, at 10.27 eV. It's the lowest in the other methods too.", "In ωB97M-V the lowest dissociative attachment here is e⁻ + Ir(hfac)(C2H4) → Ir(C2H4) + hfac⁻, at -0.09 eV. It's the lowest in the other methods too."]}, "structures": [{"species": "Ir(hfac)(C2H4)", "spin": "singlet", "in_ωB97X-D3(BJ)": {"parts": [{"part": "Ir", "count": 1, "Hirshfeld_charge_e": 0.22}, {"part": "hfac", "count": 1, "distances_Å": {"Ir–O": [1.94, 2.046]}, "Hirshfeld_charge_e": -0.18}, {"part": "C2H4", "count": 1, "distances_Å": {"Ir–C": [2.087, 2.087]}, "Hirshfeld_charge_e": -0.04}], "angles_degrees": {"C2H4–Ir–O": [92, 175], "O–Ir–O": [93]}, "zero_point_energy_eV": 3.352, "atoms_Å": "Ir 0.000 0.000 0.000; F -2.309 -0.666 3.923; C -2.245 -1.735 3.116; F -3.411 -1.835 2.460; F -2.108 -2.827 3.884; C -1.083 -1.577 2.118; O -1.245 -0.557 1.379; C -0.034 -2.499 2.126; C 1.059 -2.422 1.256; C 2.160 -3.499 1.333; F 3.355 -2.926 1.535; F 1.949 -4.379 2.325; F 2.212 -4.183 0.180; O 1.280 -1.553 0.365; H -0.073 -3.316 2.842; C -1.469 1.140 -0.947; C -0.780 1.936 0.005; H -2.474 0.762 -0.730; H -1.261 1.268 -2.018; H -0.043 2.677 -0.333; H -1.248 2.177 0.966"}}, {"species": "Ir(hfac)(C2H4)⁺", "spin": "doublet", "⟨S²⟩_in_ωB97M-V": 0.75, "spins_relaxed": ["doublet", "quartet"], "starts_relaxed": {"by the learned potential": 32, "by DFT": 4}, "in_ωB97X-D3(BJ)": {"parts": [{"part": "Ir", "count": 1, "Hirshfeld_charge_e": 0.62, "Hirshfeld_spin": 0.96}, {"part": "hfac", "count": 1, "distances_Å": {"Ir–O": [1.939, 2.002]}, "Hirshfeld_charge_e": 0.12, "Hirshfeld_spin": 0.02}, {"part": "C2H4", "count": 1, "distances_Å": {"Ir–C": [2.152, 2.153]}, "Hirshfeld_charge_e": 0.26, "Hirshfeld_spin": 0.02}], "angles_degrees": {"C2H4–Ir–O": [90, 177], "O–Ir–O": [94]}, "zero_point_energy_eV": 3.368, "atoms_Å": "Ir 0.000 0.000 0.000; F -0.885 0.614 4.447; C -1.556 -0.402 3.901; F -2.796 -0.004 3.608; F -1.614 -1.406 4.772; C -0.845 -0.836 2.595; O -0.803 0.142 1.759; C -0.360 -2.128 2.456; C 0.287 -2.585 1.300; C 0.793 -4.047 1.215; F 2.100 -4.040 0.953; F 0.577 -4.699 2.356; F 0.148 -4.668 0.226; O 0.521 -1.917 0.246; H -0.492 -2.819 3.287; C 0.143 2.145 -0.111; C -1.101 1.746 -0.615; H 0.958 2.410 -0.797; H 0.225 2.531 0.912; H -1.997 1.817 0.011; H -1.268 1.698 -1.699"}}, {"species": "Ir(hfac)(C2H4)⁻", "spin": "doublet", "⟨S²⟩_in_ωB97M-V": 0.77, "spins_relaxed": ["doublet", "quartet"], "starts_relaxed": {"by the learned potential": 40, "by DFT": 4}, "in_ωB97X-D3(BJ)": {"parts": [{"part": "Ir", "count": 1, "Hirshfeld_charge_e": -0.02, "Hirshfeld_spin": 0.93}, {"part": "hfac", "count": 1, "distances_Å": {"Ir–O": [2.095, 2.137]}, "Hirshfeld_charge_e": -0.62, "Hirshfeld_spin": 0.01}, {"part": "C2H4", "count": 1, "distances_Å": {"Ir–C": [2.032, 2.042]}, "Hirshfeld_charge_e": -0.36, "Hirshfeld_spin": 0.07}], "angles_degrees": {"C2H4–Ir–O": [117, 155], "O–Ir–O": [87]}, "zero_point_energy_eV": 3.26, "atoms_Å": "Ir 0.000 0.000 0.000; F -2.691 -4.004 0.603; C -1.464 -4.170 0.066; F -1.631 -4.334 -1.261; F -0.986 -5.343 0.545; C -0.555 -2.963 0.371; O -0.967 -1.899 -0.153; C 0.572 -3.174 1.185; C 1.441 -2.139 1.570; C 2.616 -2.478 2.505; F 2.581 -1.731 3.628; F 2.636 -3.773 2.897; F 3.802 -2.236 1.907; O 1.400 -0.923 1.256; H 0.761 -4.177 1.559; C -0.046 1.754 -1.025; C -1.302 1.030 -1.189; H 0.648 1.860 -1.875; H -0.058 2.647 -0.378; H -2.205 1.420 -0.693; H -1.524 0.567 -2.164"}}], "notes_on_the_results": {"doubts": ["The triplet of Ir(C2H4)⁻ lies too close to its singlet to be sure of its spin.", "In ωB97M-V, Ir(C2H4)⁻ is a mixture of spins (⟨S²⟩ is 0.20, against 0.00 for a pure singlet), and no energy is corrected for that.", "In ωB97M-V, Ir(hfac)⁻ is a mixture of spins (⟨S²⟩ is 1.35, against 0.75 for a pure doublet), and no energy is corrected for that.", "In r²SCAN-D4, Ir(hfac)(C2H4)⁻ at the neutral's structure slid away from the electronic state that it started in."]}, "run_times": ["ωB97X-D3(BJ) relaxations of a neutral species, with its vibrations, and its single points in four functionals and with spin–orbit coupling, and its ions at that structure, its Hartree–Fock orbitals and its dipole in small fields, in PySCF, 3 runs (14 to 21 atoms): 1,378 to 5,052 s each on 16 vCPUs (AMD EPYC, Intel Xeon).", "search over the ions' shapes, conformers and spins, with the learned potential OrbMol-v2, 5 runs (6 to 21 atoms): 25 to 142 s each on 4 vCPUs (AMD EPYC).", "ωB97X-D3(BJ) relaxations of a cation, with its vibrations, and its single points in four functionals and with spin–orbit coupling, in PySCF, 3 runs (14 to 21 atoms): 1,197 to 4,050 s each on 16 vCPUs (AMD EPYC).", "ωB97X-D3(BJ) relaxations of an anion, with its vibrations, and its single points in four functionals and with spin–orbit coupling, in PySCF, 3 runs (14 to 21 atoms): 806 to 5,999 s each on 16 vCPUs (AMD EPYC).", "search over shapes, conformers and spins, with the learned potential OrbMol-v2 (7 atoms): 26 s on 4 vCPUs (AMD EPYC).", "ωB97X-D3(BJ) relaxations of a neutral species, with its vibrations, and its single points in four functionals and with spin–orbit coupling, and its ions at that structure, its Hartree–Fock orbitals and its dipole in small fields, in PySCF, 2 runs (6 to 7 atoms): 58 to 1,186 s each on 4 vCPUs (AMD EPYC).", "ωB97X-D3(BJ) relaxations of a cation, with its vibrations, and its single points in four functionals and with spin–orbit coupling, in PySCF, 2 runs (6 to 7 atoms): 63 to 849 s each on 4 vCPUs (AMD EPYC).", "ωB97X-D3(BJ) relaxations of an anion, with its vibrations, and its single points in four functionals and with spin–orbit coupling, in PySCF (7 atoms): 897 s on 4 vCPUs (AMD EPYC).", "ωB97X-D3(BJ) relaxations of an anion, in PySCF (6 atoms): 246 s on 4 vCPUs (Intel Xeon)."]}